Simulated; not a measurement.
{"formula": "CdSeO4·H2O", "space_group": "P2_1/c", "property": "band gap", "method": {"name": "HSE06, without phonons or spin–orbit coupling, but for the values that name the coupling", "program": "dft"}, "values": {"band_gap_eV": 4.67, "gap_type": "direct", "valence_top_at": "Γ", "conduction_bottom_at": "Γ", "least_direct_gap_eV": 4.67, "band_gap_with_spin_orbit_eV": 4.67}, "structure": {"cell": {"a": 7.69, "b": 7.693, "c": 8.229, "beta": 120.88}, "sites": [["Cd", "4e", 0.208, 0.237, 0.2586], ["H", "4e", 0.1998, -0.0119, 0.5156], ["H", "4e", 0.4159, 0.0703, 0.6157], ["Se", "4e", 0.2627, 0.6161, 0.5174], ["O", "4e", 0.1092, 0.7246, 1.0012], ["O", "4e", 0.1174, 0.0105, 0.8358], ["O", "4e", 0.2704, 0.101, 0.5406], ["O", "4e", 0.343, 0.5065, 0.7169], ["O", "4e", 0.4576, 0.6958, 0.5142]], "relaxed_in": "r²SCAN", "starting_structure": "a measured one from the Crystallography Open Database"}, "ground_state": {"method": "r²SCAN", "program": "dft", "energy_above_hull_meV_per_atom": 0, "band_gap_eV": 3.43, "magnetic_order": "none"}, "notes_on_the_results": {"notes": ["Spin–orbit coupling doesn't change the gap in r²SCAN on this structure, and so is taken not to change HSE06's."], "on_the_method": {"known_error": "In our tests on crystals other than halides to which it gave 4 to 6 eV, HSE06 missed 14 measured band gaps by 0.4 eV on average, nearly always too narrow, and 28 edges of absorption by as much, either way."}}, "run_times": {"this_property": ["HSE06 single point with band energies (36 atoms, 20 k-points, bands at 6 k-points): 55 s on 16 vCPUs (AMD EPYC).", "r²SCAN+SOC single point with band energies (36 atoms, 3×3×3 k-mesh, with a search for the band edges over many further k-points): 35 s on 16 vCPUs (AMD EPYC).", "Together these used 24 vCPU-minutes.", "Of these, the runs added for a study of the band edges with spin–orbit coupling (methods run: r²SCAN+SOC) used 9.3 vCPU-minutes.", "A calculation may also rest on runs that weren't added for it."]}}